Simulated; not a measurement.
{"formula": "YAgGe2", "space_group": "P2_1/m", "property": "relaxed structure and formation energy", "method": {"name": "r²SCAN", "program": "dft", "known_error": "On alloys and other crystals with few anions or none in our tests, it missed measured formation enthalpies by 0.05 eV per atom and volumes by 1.5% on average. Its competing phases and elements may have used any of our builds. Put on one zero, their energies agreed within 0.13 meV per atom in nine of ten, but about one magnetic run in fifty ended in another state."}, "notes": ["A learned potential took the relaxation's first steps, and DFT finished it. No distortion of lower symmetry was looked for, except any that an order of spins or orbitals brings, so the crystal may be unstable against one.", "The hull is built from a list of measured and predicted phases of these elements, in the same method. Most of those were relaxed by a learned potential and then loosely by DFT, which in a few left the potential's cell as it was.", "In our tests the cohesive energies of 22 transition metals missed by 0.4 eV per atom on average, and a compound carries its elements' errors in proportion.", "The states at the Fermi level are averaged over about 0.1 eV.", "A label such as Ge1 counts that element's sites, in the structure's order.", "The formation energy is relative to hcp Y (ferromagnetic in r²SCAN, unlike the real metal; the moments lower that metal by about 40 meV per Y atom), fcc Ag and diamond Ge.", "Our list of phases has no other structure of this formula, so none was compared."], "structure": {"cell": {"a": 4.253, "b": 4.271, "c": 9.195, "beta": 102.96}, "sites": [["Y", "2e", 0.0932, 0.25, 0.2052], ["Ag", "2e", 0.7279, 0.25, 0.4973], ["Ge", "2e", 0.3113, 0.25, 0.6762], ["Ge", "2e", 0.5693, 0.25, 0.9412]], "relaxed_in": "r²SCAN", "before_relaxation": {"source": "a calculated one from the Alexandria database", "space_group": "P2_1/m", "cell": {"a": 4.269, "b": 4.261, "c": 9.377, "beta": 102.91}, "sites": [["Y", "2e", 0.0868, 0.25, 0.2069], ["Ag", "2e", 0.7348, 0.25, 0.4984], ["Ge", "2e", 0.3201, 0.25, 0.6769], ["Ge", "2e", 0.5772, 0.25, 0.9408]]}}, "values": {"formation_energy_eV_per_atom": -0.446, "energy_above_hull_meV_per_atom": 94, "cohesive_energy_eV_per_atom": 4.13, "band_gap_eV": 0.0, "states_at_fermi_level_per_eV_per_atom": 0.19, "unenhanced_sommerfeld_coefficient_mJ_per_K2_per_mol_of_atoms": 0.45, "density_g_per_cm3": 6.98, "volume_Å3_per_atom": 20.35, "magnetic_order": "none", "dimensions_of_bonding": 3, "is_polar": false, "nearest_neighbours_Å": {"Ge–Ge": 2.44, "Ag–Ge": 2.65, "Y–Ge": 2.9}, "neighbours": {"Y": "10 Ge at 2.90 to 3.55 Å and 4 Ag (1 at 3.35, 1 at 3.39 and 2 at 3.42 Å) [1 more Ge at 4.22 Å]", "Ag": "4 Ge (3 at 2.65 and 1 at 2.67 Å), 4 Ag (2 at 2.89 and 2 at 3.14 Å) and 4 Y (1 at 3.35, 1 at 3.39 and 2 at 3.42 Å)", "Ge1": "1 Ge at 2.44 Å, 4 Ag (3 at 2.65 and 1 at 2.67 Å) and 4 Y (2 at 3.09 and 2 at 3.31 Å)", "Ge2": "3 Ge (1 at 2.44 and 2 at 2.52 Å) and 6 Y (3 at 2.90 to 3.05 and 3 at 3.49 to 3.55 Å)"}, "lowest_mixture_of_other_formulas": [{"formula": "YAgGe", "space_group": "P-62m", "share_of_atoms": 0.75, "formation_energy_eV_per_atom": -0.72, "structure_is_from": "the Materials Project"}, {"formula": "Ge", "share_of_atoms": 0.25}], "energy_above_that_mixture_meV_per_atom": 94}, "notes_on_the_results": {"notes": ["No lower state came from starting with parallel spins.", "Its electrons could fill whole bands, but these overlap the next by at least 0.96 eV."]}, "run_times": {"relaxation_and_ground_state": ["The learned potential PET-MAD, first guess at the structure, which DFT may not use (8 atoms): 12 s on 4 vCPUs (AMD EPYC).", "r²SCAN single point, 4 runs (8 atoms): from 13 s (210 k-points, light settings) to 22 s (210 k-points, spin-polarised, light settings) on 4 vCPUs (Intel Xeon), summing to 72 s.", "r²SCAN single point (8 atoms, 600 k-points): 9 s on 16 vCPUs (Intel Xeon).", "r²SCAN relaxation, 2 runs (8 atoms, 7 steps): 14 s (252 k-points) and 18 s (600 k-points) on 16 vCPUs (AMD EPYC).", "r²SCAN single point with band energies (8 atoms, 270 k-points, bands at 380 k-points): 12 s on 16 vCPUs (AMD EPYC).", "Together these used 20 vCPU-minutes."]}}